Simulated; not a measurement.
{"formula": "C16H19BrN2O", "space_group": "P-1", "property": "electric field gradients and quadrupole couplings", "method": {"name": "r²SCAN+rVV10", "program": "dft", "known_error": "In our tests on 74 crystals, 83 quadrupole couplings of various elements lay typically 10% from the measured ones, and within 25% four times in five, though small ones can be far off."}, "notes": ["The gradients are for atoms at rest. Vzz is the tensor's principal value of largest size. A coupling is the size of eQVzz/h, for the isotope's tabulated quadrupole moment Q (Stone, IAEA, INDC(NDS)-0833, 2021). A site's number counts its element's sites in the structure's order.", "Our tests had no ²H, and no ¹⁴N in a molecule. Where water or a CH₃, NH₃ or NH₄ group turns, a measured coupling is an average, and can be far smaller.", "The remaining notes are on the crystal's structure and ground state.", "In a crystal of molecules, the gap in r²SCAN+rVV10 was typically 35 to 45% narrower than by G₀W₀ in our tests."], "caution": "Some of these results are doubtful; see the notes after them.", "values": {"sites": {"C1": {"Vzz_1e21_V_per_m2": -0.57, "asymmetry": 0.8}, "C2": {"Vzz_1e21_V_per_m2": 3.18, "asymmetry": 0.25}, "C3": {"Vzz_1e21_V_per_m2": -0.59, "asymmetry": 0.47}, "C4": {"Vzz_1e21_V_per_m2": -0.85, "asymmetry": 0.24}, "C5": {"Vzz_1e21_V_per_m2": -0.64, "asymmetry": 0.99}, "C6": {"Vzz_1e21_V_per_m2": 3.05, "asymmetry": 0.32}, "C7": {"Vzz_1e21_V_per_m2": 3.6, "asymmetry": 0.04}, "C8": {"Vzz_1e21_V_per_m2": 2.87, "asymmetry": 0.14}, "C9": {"Vzz_1e21_V_per_m2": -2.51, "asymmetry": 0.21}, "C10": {"Vzz_1e21_V_per_m2": 2.1, "asymmetry": 0.32}, "C11": {"Vzz_1e21_V_per_m2": 0.23, "asymmetry": 0.43}, "C12": {"Vzz_1e21_V_per_m2": 1.78, "asymmetry": 0.54}, "C13": {"Vzz_1e21_V_per_m2": 2.52, "asymmetry": 0.09}, "C14": {"Vzz_1e21_V_per_m2": 2.86, "asymmetry": 0.37}, "C15": {"Vzz_1e21_V_per_m2": 2.67, "asymmetry": 0.2}, "C16": {"Vzz_1e21_V_per_m2": 2.43, "asymmetry": 0.16}, "H1": {"Vzz_1e21_V_per_m2": 2.78, "asymmetry": 0.03, "isotope": "2H", "quadrupole_coupling_size_MHz": 0.192, "highest_NQR_line_MHz": 0.145}, "H2": {"Vzz_1e21_V_per_m2": 2.74, "asymmetry": 0.07, "isotope": "2H", "quadrupole_coupling_size_MHz": 0.189, "highest_NQR_line_MHz": 0.145}, "H3": {"Vzz_1e21_V_per_m2": 2.7, "asymmetry": 0.08, "isotope": "2H", "quadrupole_coupling_size_MHz": 0.187, "highest_NQR_line_MHz": 0.144}, "H4": {"Vzz_1e21_V_per_m2": 2.71, "asymmetry": 0.03, "isotope": "2H", "quadrupole_coupling_size_MHz": 0.187, "highest_NQR_line_MHz": 0.142}, "H5": {"Vzz_1e21_V_per_m2": 2.67, "asymmetry": 0.04, "isotope": "2H", "quadrupole_coupling_size_MHz": 0.184, "highest_NQR_line_MHz": 0.14}, "H6": {"Vzz_1e21_V_per_m2": 2.69, "asymmetry": 0.03, "isotope": "2H", "quadrupole_coupling_size_MHz": 0.186, "highest_NQR_line_MHz": 0.141}, "H7": {"Vzz_1e21_V_per_m2": 2.69, "asymmetry": 0.07, "isotope": "2H", "quadrupole_coupling_size_MHz": 0.186, "highest_NQR_line_MHz": 0.143}, "H8": {"Vzz_1e21_V_per_m2": 2.77, "asymmetry": 0.03, "isotope": "2H", "quadrupole_coupling_size_MHz": 0.192, "highest_NQR_line_MHz": 0.145}, "H9": {"Vzz_1e21_V_per_m2": 2.73, "asymmetry": 0.08, "isotope": "2H", "quadrupole_coupling_size_MHz": 0.189, "highest_NQR_line_MHz": 0.145}, "H10": {"Vzz_1e21_V_per_m2": 2.73, "asymmetry": 0.01, "isotope": "2H", "quadrupole_coupling_size_MHz": 0.188, "highest_NQR_line_MHz": 0.142}, "H11": {"Vzz_1e21_V_per_m2": 2.91, "asymmetry": 0.08, "isotope": "2H", "quadrupole_coupling_size_MHz": 0.201, "highest_NQR_line_MHz": 0.155}, "H12": {"Vzz_1e21_V_per_m2": 2.75, "asymmetry": 0.02, "isotope": "2H", "quadrupole_coupling_size_MHz": 0.19, "highest_NQR_line_MHz": 0.143}, "H13": {"Vzz_1e21_V_per_m2": 2.9, "asymmetry": 0.07, "isotope": "2H", "quadrupole_coupling_size_MHz": 0.201, "highest_NQR_line_MHz": 0.154}, "H14": {"Vzz_1e21_V_per_m2": 2.72, "asymmetry": 0.05, "isotope": "2H", "quadrupole_coupling_size_MHz": 0.188, "highest_NQR_line_MHz": 0.143}, "H15": {"Vzz_1e21_V_per_m2": 2.78, "asymmetry": 0.04, "isotope": "2H", "quadrupole_coupling_size_MHz": 0.192, "highest_NQR_line_MHz": 0.146}, "H16": {"Vzz_1e21_V_per_m2": 2.7, "asymmetry": 0.03, "isotope": "2H", "quadrupole_coupling_size_MHz": 0.187, "highest_NQR_line_MHz": 0.142}, "H17": {"Vzz_1e21_V_per_m2": 2.76, "asymmetry": 0.06, "isotope": "2H", "quadrupole_coupling_size_MHz": 0.191, "highest_NQR_line_MHz": 0.146}, "H18": {"Vzz_1e21_V_per_m2": 2.73, "asymmetry": 0.08, "isotope": "2H", "quadrupole_coupling_size_MHz": 0.189, "highest_NQR_line_MHz": 0.145}, "H19": {"Vzz_1e21_V_per_m2": 2.91, "asymmetry": 0.07, "isotope": "2H", "quadrupole_coupling_size_MHz": 0.201, "highest_NQR_line_MHz": 0.154}, "O": {"Vzz_1e21_V_per_m2": -14.9, "asymmetry": 0.26, "isotope": "17O", "quadrupole_coupling_size_MHz": 9.25, "highest_NQR_line_MHz": 2.74}, "N1": {"Vzz_1e21_V_per_m2": -8.14, "asymmetry": 0.06, "isotope": "14N", "quadrupole_coupling_size_MHz": 4.02, "highest_NQR_line_MHz": 3.07}, "N2": {"Vzz_1e21_V_per_m2": -7.77, "asymmetry": 0.11, "isotope": "14N", "quadrupole_coupling_size_MHz": 3.84, "highest_NQR_line_MHz": 2.98}, "Br": {"Vzz_1e21_V_per_m2": 78.2, "asymmetry": 0.08, "Vzz_axis": "towards a neighbouring C", "isotope": "79Br", "quadrupole_coupling_size_MHz": 584, "highest_NQR_line_MHz": 292}}}, "structure": {"cell": {"a": 6.758, "b": 10.378, "c": 10.643, "alpha": 108.13, "beta": 98.04, "gamma": 100.89}, "sites": [["C", "2i", 0.034, 0.0622, 0.3363], ["C", "2i", 0.0573, 0.647, 0.6614], ["C", "2i", 0.1774, 0.9037, 0.6792], ["C", "2i", 0.1861, 0.7941, 0.7472], ["C", "2i", 0.1889, 0.1543, 0.4675], ["C", "2i", 0.1843, 0.3085, 0.5101], ["C", "2i", 0.2265, 0.3713, 0.8543], ["C", "2i", 0.2606, 0.3409, 0.0826], ["C", "2i", 0.2693, 0.5552, 0.0814], ["C", "2i", 0.2741, 0.675, 0.0477], ["C", "2i", 0.2819, 0.4207, 0.2158], ["C", "2i", 0.2895, 0.5596, 0.2174], ["C", "2i", 0.3047, 0.8007, 0.1532], ["C", "2i", 0.3147, 0.375, 0.3348], ["C", "2i", 0.322, 0.6879, 0.322], ["C", "2i", 0.3305, 0.8073, 0.2886], ["H", "2i", 0.0162, 0.9528, 0.3278], ["H", "2i", 0.053, 0.5782, 0.7209], ["H", "2i", 0.0564, 0.3255, 0.5604], ["H", "2i", 0.1, 0.0714, 0.2503], ["H", "2i", 0.1293, 0.6035, 0.5774], ["H", "2i", 0.1328, 0.8287, 0.8423], ["H", "2i", 0.0632, 0.3386, 0.8055], ["H", "2i", 0.1591, 0.1179, 0.5507], ["H", "2i", 0.3044, 0.4562, 0.8252], ["H", "2i", 0.2207, 0.8691, 0.5806], ["H", "2i", 0.2578, 0.6715, 0.9439], ["H", "2i", 0.2951, 0.999, 0.7408], ["H", "2i", 0.3105, 0.8962, 0.1306], ["H", "2i", 0.327, 0.3747, 0.5805], ["H", "2i", 0.344, 0.1453, 0.4552], ["H", "2i", 0.3449, 0.7864, 0.772], ["H", "2i", 0.3457, 0.6924, 0.4265], ["H", "2i", 0.2976, 0.2841, 0.8213], ["H", "2i", 0.3581, 0.9081, 0.3681], ["O", "2i", 0.4843, 0.3578, 0.3763], ["N", "2i", 0.1547, 0.3572, 0.3957], ["N", "2i", 0.2539, 0.4198, 0.0001], ["Br", "2i", 0.2339, 0.1486, 0.0119]], "relaxed_in": "r²SCAN+rVV10", "starting_structure": "a measured one from the Crystallography Open Database"}, "ground_state": {"method": "r²SCAN+rVV10", "program": "dft", "energy_above_hull_meV_per_atom": 181, "magnetic_order": "none"}, "notes_on_the_results": {"notes": ["By Löwdin's projections, Br's p orbital along the axis of Vzz holds 1.18 electrons, and the two across it 1.93 each on average. These counts move charge from anions to cations, so they compare only between sites with like neighbours, and to about 0.03 electron. In our tests such counts followed large changes of a gradient, but not always those of about 10%.", "Where the asymmetry is near 1, Vzz's sign and axis say little.", "The remaining notes are on the crystal's structure and ground state.", "Its volume ends 8% smaller than in the measured structure from which it began. The calculation leaves out thermal and zero-point expansion."]}, "run_times": {"this_property": ["r²SCAN+rVV10 single point with electric field gradients (78 atoms, 60 k-points): 24 s on 16 vCPUs (AMD EPYC).", "r²SCAN+rVV10 single point (78 atoms, 60 k-points): 64 s on 16 vCPUs (Intel Xeon).", "Together these used 23 vCPU-minutes."]}}